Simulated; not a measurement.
{"formula": "PtSnS4", "space_group": "C2/m", "property": "phonon spectrum", "method": {"name": "harmonic phonons by finite displacements in r²SCAN+rVV10", "program": "The DFT code for the forces and phonopy 4.13 for the interpolation, with our own scripts for the force constants and sums", "known_error": "In our tests of r²SCAN on insulators without moments, the highest optical frequency at Γ, without any longitudinal shift, was typically 1.3% from the measured one (91 crystals) and the entropy at 298 K 1.2% (62), with nine in ten within about 6 and 4%, but one soft polar mode was 30% too low."}, "notes": ["The force constants are from frozen waves at 6 distinct wavevectors, on a superlattice that is at least 7 Å across.", "The LO–TO splitting is from Born charges and ε∞ found by perturbation theory with r²SCAN.", "The sums over the modes are given whether or not the crystal survives to each temperature, and leave out anharmonicity and thermal expansion.", "An instability between the calculated wavevectors could be missed, as could a weak one to a uniform strain.", "The Debye temperature is that of a Debye spectrum with the same mean frequency, and can lie far from the usual one, which rests on the sound waves.", "The dispersion's lines are in the reciprocal axes of the conventional cell, and run from Γ up to the wave that doubles the primitive cell. A point with * is interpolated, which is least sure for the lowest branches, and can make a real mode imaginary. At ζ = 0 the longitudinal modes have their shift for that direction. On a superlattice under 10 Å across, a low mode with * can be off by half or more, as one was in our test of HfVGe.", "Wavevectors q are in the reciprocal axes of the conventional cell.", "The values leave out spin–orbit coupling.", "The remaining notes are on the crystal's structure and ground state.", "The gap in r²SCAN+rVV10 is typically 20 to 30% too narrow, by our tests."], "caution": "Some of these results are doubtful; see the notes after them.", "structure": {"cell": {"a": 11.412, "b": 3.605, "c": 6.221, "beta": 100.86}, "sites": [["Pt", "2a", 0, 0, 0], ["Sn", "2d", 0, 0.5, 0.5], ["S", "4i", 0.1247, 0, 0.3552], ["S", "4i", 0.3841, 0, 0.1063]], "relaxed_in": "r²SCAN+rVV10", "starting_structure": "a calculated one from the Alexandria database"}, "values": {"has_imaginary_modes": false, "highest_frequency_cm-1": 345, "optical_frequencies_at_gamma_cm-1": [106, 110, 172, 220, 259, 259, 267, 289, 289, 303, 305, 320, 332, 337, 345], "frequencies_at_zone_boundary_cm-1": {"q = (1, 0, 0)": [28, 28, 48, 106, 111, 175, 216, 254, 260, 276, 286, 297, 299, 301, 321, 337, 339, 340], "q = (1, 0, 1/2)": [53, 64, 79, 80, 119, 141, 240, 243, 280, 284, 288, 295, 296, 318, 318, 330, 331, 337], "q = (0, 0, 1/2)": [54, 65, 77, 78, 119, 147, 240, 243, 276, 286, 290, 290, 301, 313, 316, 329, 333, 339], "q = (1/2, 1/2, 0)": [71, 106, 131, 147, 168, 176, 258, 266, 286, 287, 292, 294, 301, 306, 313, 326, 329, 330], "q = (1/2, 1/2, 1/2)": [80, 109, 115, 121, 178, 182, 241, 258, 268, 281, 289, 295, 304, 320, 321, 325, 337, 340]}, "dispersion_cm-1": {"(ζ, 0, 0)": {"ζ = 0": [0, 0, 0, 109, 110, 172, 220, 259, 259, 267, 289, 289, 304, 305, 320, 333, 337, 345], "ζ = 1/4*": [11, 11, 18, 108, 110, 173, 219, 258, 259, 269, 287, 292, 302, 305, 320, 333, 337, 344], "ζ = 1/2*": [20, 20, 33, 107, 111, 174, 218, 256, 259, 272, 286, 295, 300, 303, 321, 334, 338, 343], "ζ = 3/4*": [26, 26, 44, 106, 111, 175, 217, 255, 260, 275, 286, 298, 298, 302, 321, 336, 339, 341], "ζ = 1": [28, 28, 48, 106, 111, 175, 216, 254, 260, 276, 286, 297, 299, 301, 321, 337, 339, 340]}, "(0, ζ, 0)": {"ζ = 0": [0, 0, 0, 106, 121, 172, 220, 259, 267, 268, 289, 303, 305, 313, 320, 331, 337, 345], "ζ = 1/4*": [48, 71, 103, 124, 155, 171, 249, 263, 268, 284, 293, 299, 300, 315, 319, 321, 329, 334], "ζ = 1/2*": [70, 106, 130, 148, 168, 177, 257, 267, 286, 286, 291, 297, 300, 307, 313, 325, 329, 331], "ζ = 3/4*": [58, 81, 103, 125, 153, 171, 249, 265, 274, 281, 289, 295, 300, 313, 321, 323, 329, 330], "ζ = 1": [28, 28, 48, 106, 111, 175, 216, 254, 260, 276, 286, 297, 299, 301, 321, 337, 339, 340]}, "(0, 0, ζ)": {"ζ = 0": [0, 0, 0, 106, 110, 190, 220, 259, 259, 286, 289, 289, 305, 308, 320, 332, 342, 345], "ζ = 1/8*": [13, 22, 36, 102, 107, 187, 222, 258, 261, 287, 288, 290, 302, 310, 321, 330, 341, 344], "ζ = 1/4*": [27, 43, 70, 91, 101, 176, 227, 254, 267, 287, 290, 290, 298, 313, 323, 325, 340, 341], "ζ = 3/8*": [42, 62, 77, 91, 101, 160, 234, 248, 273, 287, 290, 290, 299, 313, 319, 327, 336, 340], "ζ = 1/2": [54, 65, 77, 78, 119, 147, 240, 243, 276, 286, 290, 290, 301, 313, 316, 329, 333, 339]}}, "density_of_states": {"bin_width_cm-1": 20, "percent_of_modes": [0, 1, 3, 5, 4, 7, 4, 4, 6, 0, 0, 2, 6, 11, 16, 13, 18, 1]}, "mean_frequency_cm-1": 235, "mean_frequency_by_element_cm-1": {"Pt": 154, "Sn": 146, "S": 278}, "debye_temperature_of_the_mean_frequency_K": 452, "widest_gap_cm-1": 26, "branch_groups": [{"branches": 6, "range_cm-1": [0, 190], "kinetic_energy_percent": {"Sn": 41, "Pt": 39, "S": 20}}, {"branches": 12, "range_cm-1": [216, 345], "kinetic_energy_percent": {"S": 90}}], "zero_point_energy_meV_per_atom": 43.8, "vibrational_free_energy_meV_per_atom": {"50 K": 43, "100 K": 41, "200 K": 28, "298 K": 5, "600 K": -106, "1000 K": -311}, "vibrational_entropy_J_per_K_mol_atoms": {"50 K": 2.3, "100 K": 7.3, "200 K": 18.1, "298 K": 26.4, "600 K": 42.7, "1000 K": 55.2}, "isochoric_heat_capacity_J_per_K_mol_atoms": {"50 K": 4.3, "100 K": 11.1, "200 K": 19.3, "298 K": 22.1, "600 K": 24.2, "1000 K": 24.7}, "isochoric_specific_heat_at_298_K_J_per_g_K": 0.3, "mean_on_site_force_constant_N_per_m": {"Pt": 355, "Sn": 194, "S": 154}, "rms_displacement_along_one_axis_at_298_K_Å": {"Pt": 0.069, "Sn": 0.089, "S": 0.085}, "rms_displacement_along_one_axis_at_0_K_Å": {"Pt": 0.028, "Sn": 0.037, "S": 0.047}, "rms_displacement_by_axis_at_298_K_Å": {"Pt": {"a": 0.082, "b": 0.059, "c": 0.062}, "Sn": {"a": 0.116, "b": 0.07, "c": 0.071}, "S": {"a": 0.093, "b": 0.081, "c": 0.082}}}, "ground_state": {"method": "r²SCAN+rVV10", "program": "dft", "energy_above_hull_meV_per_atom": 3, "magnetic_order": "none"}, "notes_on_the_results": {"notes": ["The optical frequencies at Γ are without the shift of the longitudinal modes, which takes none above the highest.", "The zone's boundary is listed only where a wave doubles the cell. The softest mode there has 43% of its kinetic energy on Pt, 29% on Sn and 28% on S, and moves the atoms mostly along b.", "The displacements are rough, since they rest on long waves that slide layers, chains or molecules past one another."]}, "run_times": {"this_property": ["r²SCAN+rVV10 single point, 17 runs (6 atoms, 192 k-points): 10 to 25 s each on 4 vCPUs (AMD EPYC), summing to 5.1 min.", "r²SCAN+rVV10 single point, 41 runs (12 atoms, 96 k-points): 8 to 14 s each on 16 vCPUs (AMD EPYC), summing to 7.3 min.", "r²SCAN DFPT permittivity and Born charges with their ground state (6 atoms, 128 k-points, further k-points of its own for the field's response): 19 s on 16 vCPUs (AMD EPYC).", "phonopy, phonon spectrum and thermal properties from given force constants (6 atoms): 2 s on 4 vCPUs (AMD EPYC).", "phonopy, phonon density of states from given force constants (6 atoms): 2 s on 4 vCPUs (AMD EPYC).", "phonopy, phonon dispersion from given force constants (6 atoms): 1 s on 4 vCPUs (AMD EPYC).", "Together these used 2.4 vCPU-hours."]}}